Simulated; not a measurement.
{"formula": "Mg6Al7", "space_group": "R-3m", "property": "core-level shift in X-ray photoemission", "of": {"line": "Al 2p", "reference": "aluminium, in space group 225"}, "method": {"name": "r²SCAN without spin–orbit coupling, with a core electron lifted to the Fermi level on one atom in a supercell of 52 atoms, and the valence electrons relaxed (ΔSCF). Our own script subtracts the reference crystal's result", "program": "VASP 6.6.1", "known_error": "In our tests on 43 lines of metals it missed the measured shifts by 0.3 eV on average, and Pd's and Pt's in intermetallics were about 0.6 too high."}, "notes": ["The sites of Al are numbered as the structure lists them, and a value without a site is the mean over its atoms.", "A positive shift is a higher binding energy than the reference's. The initial-state part is from the level's depth in the ground state, and the screening part is positive where the hole is screened less well than in the reference. Satellites, vibrations and surfaces are left out.", "The level's depth is from the crystal's own cell, and the screening part from two runs of the supercell with the same settings, with the hole and without. There the hole's atom is a species of its own, and the others may have softer PAW files.", "The reference was calculated at its measured structure."], "structure": {"cell": {"a": 5.403, "c": 29.415}, "sites": [["Mg", "6c", 0, 0, 0.1656], ["Mg", "6c", 0, 0, 0.3488], ["Mg", "6c", 0, 0, 0.4515], ["Al", "3a", 0, 0, 0], ["Al", "18h", 0.1653, 0.8347, 0.7424]], "relaxed_in": "r²SCAN", "starting_structure": "a calculated one from the Alexandria database"}, "values": {"binding_energy_from_the_fermi_level_eV": 72.25, "binding_energy_shift_eV": -0.45, "initial_state_part_eV": -0.3, "screening_part_eV": -0.15, "binding_energy_from_the_fermi_level_by_site_eV": {"Al1": 72.36, "Al2": 72.24}, "binding_energy_shift_by_site_eV": {"Al1": -0.34, "Al2": -0.46}, "initial_state_part_by_site_eV": {"Al1": -0.26, "Al2": -0.3}, "screening_part_by_site_eV": {"Al1": -0.08, "Al2": -0.16}, "counted_from": "the Fermi level", "reference_counted_from": "the Fermi level"}, "ground_state": {"method": "r²SCAN", "program": "our DFT code", "energy_above_hull_meV_per_atom": 4, "magnetic_order": "none"}, "run_times": {"this_property": ["VASP, r²SCAN ground state with its core levels, 2 runs: 12 s (1 atom, 23×23×23 k-mesh) and 59 s (13 atoms, 400 k-points) on 16 vCPUs (AMD EPYC).", "VASP, r²SCAN ΔSCF core-level binding energy from a ground state and a core-hole run, 3 runs: from 77 s (27 atoms, 4×4×4 k-mesh) to 4.5 min (52 atoms, 3×3×3 k-mesh) on 16 vCPUs (AMD EPYC), summing to 9.3 min.", "Together these used 2.8 vCPU-hours.", "Its runs, timed or not, include those on its reference."]}}